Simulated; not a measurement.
{"formula": "Ca3AlSb3", "space_group": "Pnma", "property": "infrared spectrum", "method": {"name": "r²SCAN+rVV10, from the harmonic vibrations at Γ and the Born charges, with the response to a field in r²SCAN", "program": "dft", "known_error": "In our tests of r²SCAN on 200 measured infrared and Raman lines of 41 crystals, half of the frequencies were within 1.6% and nine in ten within 7%, soft ones worst, but no intensity was compared with a measurement."}, "notes": ["By symmetry, the optical modes are 14Ag + 7B1g + 14B2g + 7B3g, seen in Raman spectra alone; 13B1u + 6B2u + 13B3u, seen in infrared spectra alone; and 7Au, seen in neither.", "Only a few kinds of bond are examined in naming a mode's motion, so it may also stretch others.", "The lines are at their harmonic, transverse frequencies. Stability away from Γ wasn't calculated. Intensities are areas, averaged over directions and for a mole of the formula as it's written. A relative one has the largest as 100, and is null where symmetry forbids the line. Brackets give the direction of the field that is absorbed. Only the main shares of the kinetic energy are given.", "The values leave out spin–orbit coupling.", "The remaining notes are on the crystal's structure and ground state.", "Without spin–orbit coupling, a narrow gap in r²SCAN+rVV10 of a compound of Sb, Te, Hg or Tl can be too wide as well as too narrow.", "With spin–orbit coupling a gap in r²SCAN+rVV10 is usually too narrow, so it needn't be nearer the real one than the gap without."], "caution": "The crystal's structure or ground state is in some doubt; see the notes after the results.", "values": {"infrared_active_lines": 32, "strongest_line_cm-1": 187, "its_intensity_km_per_mol": 511, "total_intensity_km_per_mol": 2338, "highest_polar_longitudinal_frequency_cm-1": 305, "lines": [{"frequency_cm-1": 44, "symmetry": "B1g", "relative_intensity": null, "raman_active": true, "kinetic_energy": "Sb 76%, Ca 21%"}, {"frequency_cm-1": 48, "symmetry": "Ag", "relative_intensity": null, "raman_active": true, "kinetic_energy": "Sb 76%, Ca 18%"}, {"frequency_cm-1": 53, "symmetry": "B3u (∥ a)", "relative_intensity": 0, "raman_active": false, "kinetic_energy": "Sb 76%, Ca 21%"}, {"frequency_cm-1": 53, "symmetry": "Au", "relative_intensity": null, "raman_active": false, "kinetic_energy": "Sb 77%, Ca 16%"}, {"frequency_cm-1": 58, "symmetry": "B3g", "relative_intensity": null, "raman_active": true, "kinetic_energy": "Sb 77%, Ca 17%"}, {"frequency_cm-1": 59, "symmetry": "Ag", "relative_intensity": null, "raman_active": true, "kinetic_energy": "Sb 77%, Ca 22%"}, {"frequency_cm-1": 60, "symmetry": "B1u (∥ c)", "relative_intensity": 0, "raman_active": false, "kinetic_energy": "Sb 72%, Ca 26%"}, {"frequency_cm-1": 64, "symmetry": "B3u (∥ a)", "relative_intensity": 2, "raman_active": false, "kinetic_energy": "Sb 84%"}, {"frequency_cm-1": 64, "symmetry": "B2g", "relative_intensity": null, "raman_active": true, "kinetic_energy": "Sb 82%, Ca 17%"}, {"frequency_cm-1": 67, "symmetry": "Au", "relative_intensity": null, "raman_active": false, "kinetic_energy": "Sb 73%, Ca 26%"}, {"frequency_cm-1": 68, "symmetry": "Ag", "relative_intensity": null, "raman_active": true, "kinetic_energy": "Sb 86%"}, {"frequency_cm-1": 72, "symmetry": "B2g", "relative_intensity": null, "raman_active": true, "kinetic_energy": "Sb 84%"}, {"frequency_cm-1": 75, "symmetry": "B3g", "relative_intensity": null, "raman_active": true, "kinetic_energy": "Sb 75%, Ca 24%"}, {"frequency_cm-1": 77, "symmetry": "B1g", "relative_intensity": null, "raman_active": true, "kinetic_energy": "Sb 84%"}, {"frequency_cm-1": 78, "symmetry": "B1u (∥ c)", "relative_intensity": 1, "raman_active": false, "kinetic_energy": "Sb 82%"}, {"frequency_cm-1": 79, "symmetry": "B2u (∥ b)", "relative_intensity": 2, "raman_active": false, "kinetic_energy": "Sb 86%"}, {"frequency_cm-1": 80, "symmetry": "B3g", "relative_intensity": null, "raman_active": true, "kinetic_energy": "Sb 85%"}, {"frequency_cm-1": 83, "symmetry": "B2g", "relative_intensity": null, "raman_active": true, "kinetic_energy": "Sb 90%"}, {"frequency_cm-1": 87, "symmetry": "B2g", "relative_intensity": null, "raman_active": true, "kinetic_energy": "Sb 84%"}, {"frequency_cm-1": 87, "symmetry": "B1u (∥ c)", "relative_intensity": 1, "raman_active": false, "kinetic_energy": "Sb 74%, Ca 23%"}, {"frequency_cm-1": 90, "symmetry": "Au", "relative_intensity": null, "raman_active": false, "kinetic_energy": "Sb 89%"}, {"frequency_cm-1": 90, "symmetry": "B1g", "relative_intensity": null, "raman_active": true, "kinetic_energy": "Sb 81%, Ca 18%"}, {"frequency_cm-1": 94, "symmetry": "B3u (∥ a)", "relative_intensity": 0, "raman_active": false, "kinetic_energy": "Sb 82%"}, {"frequency_cm-1": 95, "symmetry": "B2u (∥ b)", "relative_intensity": 2, "raman_active": false, "kinetic_energy": "Sb 84%"}, {"frequency_cm-1": 97, "symmetry": "B2g", "relative_intensity": null, "raman_active": true, "kinetic_energy": "Sb 86%"}, {"frequency_cm-1": 99, "symmetry": "Ag", "relative_intensity": null, "raman_active": true, "kinetic_energy": "Sb 86%"}, {"frequency_cm-1": 101, "symmetry": "B1u (∥ c)", "relative_intensity": 0, "raman_active": false, "kinetic_energy": "Sb 92%"}, {"frequency_cm-1": 102, "symmetry": "Ag", "relative_intensity": null, "raman_active": true, "kinetic_energy": "Sb 85%"}, {"frequency_cm-1": 107, "symmetry": "B3u (∥ a)", "relative_intensity": 1, "raman_active": false, "kinetic_energy": "Sb 86%"}, {"frequency_cm-1": 121, "symmetry": "B3u (∥ a)", "relative_intensity": 4, "raman_active": false, "kinetic_energy": "Sb 52%, Ca 48%"}, {"frequency_cm-1": 122, "symmetry": "Ag", "relative_intensity": null, "raman_active": true, "kinetic_energy": "Sb 63%, Ca 36%"}, {"frequency_cm-1": 122, "symmetry": "B2g", "relative_intensity": null, "raman_active": true, "kinetic_energy": "Sb 61%, Ca 38%"}, {"frequency_cm-1": 122, "symmetry": "B1u (∥ c)", "relative_intensity": 24, "raman_active": false, "kinetic_energy": "Sb 65%, Ca 33%"}, {"frequency_cm-1": 126, "symmetry": "Ag", "relative_intensity": null, "raman_active": true, "kinetic_energy": "Ca 88%"}, {"frequency_cm-1": 132, "symmetry": "B1u (∥ c)", "relative_intensity": 1, "raman_active": false, "kinetic_energy": "Ca 65%, Sb 33%"}, {"frequency_cm-1": 133, "symmetry": "B3u (∥ a)", "relative_intensity": 3, "raman_active": false, "kinetic_energy": "Ca 55%, Sb 45%"}, {"frequency_cm-1": 139, "symmetry": "B2g", "relative_intensity": null, "raman_active": true, "kinetic_energy": "Ca 93%"}, {"frequency_cm-1": 140, "symmetry": "Au", "relative_intensity": null, "raman_active": false, "kinetic_energy": "Ca 94%"}, {"frequency_cm-1": 143, "symmetry": "B1u (∥ c)", "relative_intensity": 25, "raman_active": false, "kinetic_energy": "Ca 56%, Sb 41%"}, {"frequency_cm-1": 145, "symmetry": "B2u (∥ b)", "relative_intensity": 2, "raman_active": false, "kinetic_energy": "Ca 86%"}, {"frequency_cm-1": 146, "symmetry": "B3g", "relative_intensity": null, "raman_active": true, "kinetic_energy": "Ca 89%"}, {"frequency_cm-1": 147, "symmetry": "B3u (∥ a)", "relative_intensity": 24, "raman_active": false, "kinetic_energy": "Ca 76%, Sb 23%"}, {"frequency_cm-1": 148, "symmetry": "B2g", "relative_intensity": null, "raman_active": true, "kinetic_energy": "Ca 62%, Sb 36%"}, {"frequency_cm-1": 150, "symmetry": "B1g", "relative_intensity": null, "raman_active": true, "kinetic_energy": "Ca 77%, Sb 23%"}, {"frequency_cm-1": 153, "symmetry": "B2u (∥ b)", "relative_intensity": 26, "raman_active": false, "kinetic_energy": "Ca 84%, Sb 15%"}, {"frequency_cm-1": 154, "symmetry": "Ag", "relative_intensity": null, "raman_active": true, "kinetic_energy": "Ca 63%, Sb 36%"}, {"frequency_cm-1": 154, "symmetry": "B1g", "relative_intensity": null, "raman_active": true, "kinetic_energy": "Ca 93%"}, {"frequency_cm-1": 160, "symmetry": "B1u (∥ c)", "relative_intensity": 50, "raman_active": false, "kinetic_energy": "Ca 74%, Sb 25%"}, {"frequency_cm-1": 160, "symmetry": "Au", "relative_intensity": null, "raman_active": false, "kinetic_energy": "Ca 72%, Sb 28%"}, {"frequency_cm-1": 165, "symmetry": "B2g", "relative_intensity": null, "raman_active": true, "kinetic_energy": "Ca 84%"}, {"frequency_cm-1": 165, "symmetry": "B3u (∥ a)", "relative_intensity": 12, "raman_active": false, "kinetic_energy": "Ca 79%, Sb 17%"}, {"frequency_cm-1": 165, "symmetry": "B3g", "relative_intensity": null, "raman_active": true, "kinetic_energy": "Ca 75%, Sb 24%"}, {"frequency_cm-1": 166, "symmetry": "Ag", "relative_intensity": null, "raman_active": true, "kinetic_energy": "Ca 79%, Sb 18%"}, {"frequency_cm-1": 171, "symmetry": "B1u (∥ c)", "relative_intensity": 14, "raman_active": false, "kinetic_energy": "Ca 86%"}, {"frequency_cm-1": 172, "symmetry": "Ag", "relative_intensity": null, "raman_active": true, "kinetic_energy": "Ca 81%, Sb 17%"}, {"frequency_cm-1": 172, "symmetry": "B2g", "relative_intensity": null, "raman_active": true, "kinetic_energy": "Ca 82%"}, {"frequency_cm-1": 178, "symmetry": "B3u (∥ a)", "relative_intensity": 58, "raman_active": false, "kinetic_energy": "Ca 77%, Sb 22%"}, {"frequency_cm-1": 180, "symmetry": "Ag", "relative_intensity": null, "raman_active": true, "kinetic_energy": "Ca 81%, Sb 18%"}, {"frequency_cm-1": 183, "symmetry": "B3g", "relative_intensity": null, "raman_active": true, "kinetic_energy": "Ca 76%, Sb 19%"}, {"frequency_cm-1": 184, "symmetry": "Au", "relative_intensity": null, "raman_active": false, "kinetic_energy": "Ca 77%, Sb 19%"}, {"frequency_cm-1": 187, "symmetry": "B3u (∥ a)", "relative_intensity": 14, "raman_active": false, "kinetic_energy": "Ca 80%"}, {"frequency_cm-1": 187, "symmetry": "B2u (∥ b)", "relative_intensity": 100, "raman_active": false, "kinetic_energy": "Ca 75%, Sb 22%"}, {"frequency_cm-1": 189, "symmetry": "B1g", "relative_intensity": null, "raman_active": true, "kinetic_energy": "Ca 75%, Sb 22%"}, {"frequency_cm-1": 197, "symmetry": "B2g", "relative_intensity": null, "raman_active": true, "kinetic_energy": "Ca 84%"}, {"frequency_cm-1": 200, "symmetry": "B1u (∥ c)", "relative_intensity": 0, "raman_active": false, "kinetic_energy": "Ca 82%"}, {"frequency_cm-1": 200, "symmetry": "B3u (∥ a)", "relative_intensity": 3, "raman_active": false, "kinetic_energy": "Ca 72%, Al 19%"}, {"frequency_cm-1": 201, "symmetry": "Ag", "relative_intensity": null, "raman_active": true, "kinetic_energy": "Ca 75%, Al 19%"}, {"frequency_cm-1": 207, "symmetry": "B2g", "relative_intensity": null, "raman_active": true, "kinetic_energy": "Ca 81%"}, {"frequency_cm-1": 217, "symmetry": "B1u (∥ c)", "relative_intensity": 0, "raman_active": false, "kinetic_energy": "Ca 90%"}, {"frequency_cm-1": 255, "symmetry": "Ag", "relative_intensity": null, "raman_active": true, "kinetic_energy": "Al 65%, Ca 23%", "motion": "stretches Al–Sb"}, {"frequency_cm-1": 258, "symmetry": "B1u (∥ c)", "relative_intensity": 27, "raman_active": false, "kinetic_energy": "Al 70%, Ca 18%", "motion": "stretches Al–Sb"}, {"frequency_cm-1": 260, "symmetry": "B2u (∥ b)", "relative_intensity": 38, "raman_active": false, "kinetic_energy": "Al 86%", "motion": "stretches Al–Sb"}, {"frequency_cm-1": 261, "symmetry": "B1g", "relative_intensity": null, "raman_active": true, "kinetic_energy": "Al 86%", "motion": "stretches Al–Sb"}, {"frequency_cm-1": 261, "symmetry": "B3g", "relative_intensity": null, "raman_active": true, "kinetic_energy": "Al 84%", "motion": "stretches Al–Sb"}, {"frequency_cm-1": 262, "symmetry": "Au", "relative_intensity": null, "raman_active": false, "kinetic_energy": "Al 85%", "motion": "stretches Al–Sb"}, {"frequency_cm-1": 268, "symmetry": "B3u (∥ a)", "relative_intensity": 5, "raman_active": false, "kinetic_energy": "Al 60%, Ca 28%", "motion": "stretches Al–Sb"}, {"frequency_cm-1": 271, "symmetry": "B2g", "relative_intensity": null, "raman_active": true, "kinetic_energy": "Al 66%, Ca 17%, Sb 17%", "motion": "stretches Al–Sb"}, {"frequency_cm-1": 300, "symmetry": "B3u (∥ a)", "relative_intensity": 19, "raman_active": false, "kinetic_energy": "Al 89%", "motion": "stretches Al–Sb"}, {"frequency_cm-1": 304, "symmetry": "B1u (∥ c)", "relative_intensity": 2, "raman_active": false, "kinetic_energy": "Al 88%", "motion": "stretches Al–Sb"}, {"frequency_cm-1": 307, "symmetry": "Ag", "relative_intensity": null, "raman_active": true, "kinetic_energy": "Al 86%", "motion": "stretches Al–Sb"}, {"frequency_cm-1": 307, "symmetry": "B2g", "relative_intensity": null, "raman_active": true, "kinetic_energy": "Al 87%", "motion": "stretches Al–Sb"}]}, "structure": {"cell": {"a": 12.851, "b": 4.486, "c": 14.225}, "sites": [["Ca", "4c", 0.0597, 0.25, 0.111], ["Ca", "4c", 0.2723, 0.25, 0.2797], ["Ca", "4c", 0.3492, 0.25, 0.9956], ["Al", "4c", 0.0667, 0.25, 0.7029], ["Sb", "4c", 0.0402, 0.25, 0.3509], ["Sb", "4c", 0.1128, 0.25, 0.8898], ["Sb", "4c", 0.2556, 0.25, 0.6194]], "relaxed_in": "r²SCAN+rVV10", "starting_structure": "a calculated one from the Materials Project"}, "ground_state": {"method": "r²SCAN+rVV10", "program": "dft", "energy_above_hull_meV_per_atom": 0, "magnetic_order": "none"}, "notes_on_the_results": {"notes": ["The Born charges, as means over directions and each element's atoms, are 2.32 for Ca, 2.02 for Al and −2.99 for Sb. A line's dipole needn't follow from the mean Born charges, since their principal values run from 1.63 to 3.10 for Ca, from 1.63 to 2.46 for Al and from −3.75 to −2.39 for Sb.", "The remaining notes are on the crystal's structure and ground state.", "The ground state's band edges weren't searched for again with spin–orbit coupling, so its gap with that may be too wide."]}, "run_times": {"this_property": ["r²SCAN+rVV10 finite-difference Γ-point phonons with their ground state (28 atoms, 60 k-points): 12 min on 16 vCPUs (AMD EPYC).", "r²SCAN DFPT permittivity and Born charges with their ground state (28 atoms, 60 k-points, further k-points of its own for the field's response): 2.8 min on 16 vCPUs (Intel Xeon 6975P-C).", "Together these used 3.9 vCPU-hours."]}}